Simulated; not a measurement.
{"formula": "Ti4As3", "space_group": "I-43d", "property": "electron–phonon coupling and superconductivity", "method": {"name": "Harmonic phonons and their coupling to the electrons by linear response in r²SCAN, without spin–orbit coupling, and then the isotropic Eliashberg equations, with an assumed μ* of 0.13, the conventional value (arXiv:cond-mat/9604124), which we take at the phonons' root mean square energy", "program": "dft", "known_error": "In our tests on 39 superconductors it gave 0.3 to 5.5 times the measured transition temperature, and typically 1.3 times, on 20 its λ was typically 1.5 times the value inferred from experiment, and a few metals that hardly superconduct, or don't, got transitions of up to 12 K."}, "notes": ["The mesh of phonons stands for a supercell 13 Å wide. The electrons' smearing of 0.4 eV, with which the phonons were calculated, can hide a weak charge-density wave. For the sums over the Fermi surface, the phonons and their coupling were interpolated onto a much denser mesh.", "Spin fluctuations are left out, and if they are strong here they would lower the transition, or remove it.", "Our own script gets the gap at 0 K, which is Δ and not 2Δ, from the isotropic transition by Mitrović's fit, the coherence length from that gap, and the penetration depth from λ and the plasma energy, as means over directions for a crystal without defects."], "values": {"electron_phonon_coupling_lambda": 0.77, "lambda_by_the_element_that_moves": {"Ti": 0.46, "As": 0.32}, "three_lowest_branches_share_of_lambda_percent": 12, "most_strongly_coupled_share_of_the_zone_that_gives_half_of_lambda_percent": 44, "superconducting_temperature_K": 7.5, "superconducting_temperature_at_other_mu_star_K": {"0.10": 9.8, "0.16": 5.6}, "superconducting_temperature_anisotropic_K": 9.0, "superconducting_temperature_by_mcmillans_formula_K": 8.0, "superconducting_temperature_by_allen_and_dynes_formula_K": 8.3, "superconducting_gap_meV": 1.2, "gap_spread_percent": 19, "london_penetration_depth_nm": 99, "coherence_length_nm": 23, "sommerfeld_coefficient_with_phonon_enhancement_mJ_per_K2_per_mol_of_formula_units": 24, "states_of_both_spins_at_fermi_level_per_eV_per_atom": 0.81, "plasma_energy_eV": 2.6, "root_mean_square_fermi_speed_1e6_m_per_s": 0.23, "coupling_weighted_logarithmic_mean_phonon_energy_meV": 20, "coupling_weighted_root_mean_square_phonon_energy_meV": 22, "lambda_times_mean_square_phonon_energy_meV2": 380, "phonon_energy_below_which_half_of_lambda_lies_meV": 21, "highest_phonon_energy_meV": 34}, "structure": {"cell": {"a": 7.662}, "sites": [["Ti", "16c", 0.0751, 0.0751, 0.0751], ["As", "12a", 0.375, 0, 0.25]], "relaxed_in": "r²SCAN", "starting_structure": "a calculated one from the Materials Project"}, "ground_state": {"method": "r²SCAN", "program": "dft", "energy_above_hull_meV_per_atom": 39, "magnetic_order": "none"}, "notes_on_the_results": {"notes": ["The anisotropic transition temperature is from equations that let the gap vary over the Fermi surface, and follow the density of states away from the Fermi level. At a quarter of that temperature, the middle 90% of the states at the Fermi level have gaps of 1.28 to 1.55 meV, a spread of 19% of their mean.", "With an eighth of the points on the mesh for the Fermi surface, λ comes out 2% higher, and the transition 0.4 K higher. The density of states on the mesh for the Fermi surface is 4% above the converged one, so λ is probably about as much too high. The figure that is given for the states at the Fermi level is the converged one, and not the mesh's. The phonons' own mesh wasn't refined."]}, "run_times": {"this_property": ["r²SCAN single point, 2 runs (14 atoms): 7 s (4×4×4 k-mesh) and 33 s (8×8×8 k-mesh) on 4 vCPUs (Intel Xeon).", "r²SCAN relaxation (14 atoms, 6×6×6 k-mesh, 2 steps): 7 s on 16 vCPUs (Intel Xeon).", "r²SCAN DFPT electron–phonon coupling with its ground state, Boltzmann resistivity and Eliashberg equations (14 atoms, 6×6×6 k-mesh, 2×2×2 q-mesh, 12×12×12 fine k- and q-mesh): 17 min on 60 vCPUs (Intel Xeon).", "Together these used 17 vCPU-hours."]}}